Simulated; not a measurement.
{"formula": "Sr4MgRe2O12", "space_group": "R-3m", "property": "Bader charges", "method": {"name": "r²SCAN, with Bader's analysis of the density", "program": "our DFT code", "known_error": "In our tests on over 100 crystals, our DFT code's and VASP's mean charges of an element differed by 0.01 e in the median, and by about 0.3 e at most, in perchlorates, where our DFT code's match a calculation with all the electrons."}, "notes": ["Sites are numbered by element in the order of the structure's list, and are given only where an element's atoms differ by 0.05 e or more.", "A Bader charge is not an oxidation state: in a salt it's usually smaller, and in an alloy it also counts how the atoms share the space.", "Our own script averages the atoms' charges, and gives any maximum of the density on a bond between two like atoms of a non-metal or metalloid to those atoms.", "The values leave out spin–orbit coupling.", "The remaining notes are on the crystal's structure and ground state.", "The gap in r²SCAN is typically 20 to 30% too narrow, by our tests."], "values": {"mean_charges_e": {"Sr": 1.66, "Mg": 1.76, "Re": 3.1, "O": -1.22}, "charges_of_unlike_sites_e": {"O1": -1.31, "O2": -1.12}, "mean_basin_volumes_Å3": {"Sr": 15.8, "Mg": 4.3, "Re": 8.4, "O": 12.7}}, "structure": {"cell": {"a": 5.534, "c": 26.797}, "sites": [["Sr", "6c", 0, 0, 0.1324], ["Sr", "6c", 0, 0, 0.2915], ["Mg", "3a", 0, 0, 0], ["Re", "6c", 0, 0, 0.4206], ["O", "18h", 0.1591, 0.8409, 0.623], ["O", "18h", 0.1622, 0.8378, 0.4563]], "relaxed_in": "r²SCAN", "starting_structure": "a calculated one from the Materials Cloud three-dimensional crystals database, as copied in the data set Massive Atomic Diversity"}, "ground_state": {"method": "r²SCAN", "program": "our DFT code", "energy_above_hull_meV_per_atom": 0, "magnetic_order": "none"}, "run_times": {"this_property": ["Our DFT code, r²SCAN single point with Bader charges (19 atoms, 196 k-points): 23 s on 4 vCPUs (AMD EPYC)."]}}